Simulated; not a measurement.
{"formula": "Na2CoSi4O10", "space_group": "P-1", "property": "band gap and magnetic moments under pressure", "method": {"name": "r²SCAN+U (U = 2.3 eV on Co), from cells of slightly less and more volume with the shape and atoms relaxed, at 0 K", "program": "dft", "known_error": "In our tests of r²SCAN on nine mostly stiff crystals without moments, the gap's dE/d ln V was on average 1.0 eV from the measured one and its dE/dP 7 meV per GPa, though a soft crystal's error per GPa can be many times that, and those tests say nothing of a magnet's slopes."}, "notes": ["The remaining notes are on the crystal's structure and ground state.", "In our tests on oxides, the gap in r²SCAN with a U missed measured ones by 0.5 eV on average, and was about as often too wide as too narrow.", "r²SCAN+U can choose the wrong magnetic order, or give one to a crystal that really has none."], "caution": "Some of these results are doubtful; see the notes after them.", "values": {"gap_slope_with_pressure_meV_per_GPa": -3.8, "gap_slope_with_log_volume_eV": 0.17, "least_direct_gap_slope_with_log_volume_eV": -0.01, "log_moment_slope_with_log_volume": 0.0, "hydrostatic_bulk_modulus_GPa": 44.7}, "structure": {"cell": {"a": 6.948, "b": 7.682, "c": 9.789, "alpha": 101.34, "beta": 102.72, "gamma": 115.47}, "sites": [["Na", "2i", 0.1602, 0.258, 0.478], ["Na", "2i", 0.2366, 0.7742, 0.9213], ["Co", "2i", 0.2554, 0.1919, 0.0788], ["Si", "2i", 0.1087, 0.8638, 0.2404], ["Si", "2i", 0.262, 0.5637, 0.305], ["Si", "2i", 0.3098, 0.1192, 0.7464], ["Si", "2i", 0.4066, 0.7864, 0.6391], ["O", "2i", 0.0675, 0.8937, 0.0823], ["O", "2i", 0.0741, 0.125, 0.6822], ["O", "2i", 0.0963, 0.6445, 0.2296], ["O", "2i", 0.1549, 0.3265, 0.2268], ["O", "2i", 0.2475, 0.895, 0.6378], ["O", "2i", 0.2854, 0.5996, 0.4808], ["O", "2i", 0.3503, 0.046, 0.3647], ["O", "2i", 0.3869, 0.1427, 0.9162], ["O", "2i", 0.4346, 0.7091, 0.7758], ["O", "2i", 0.4844, 0.2949, 0.6959]], "relaxed_in": "r²SCAN+U (U = 2.3 eV on Co)", "starting_structure": "a calculated one from the Materials Project"}, "ground_state": {"method": "r²SCAN+U", "program": "dft", "energy_above_hull_meV_per_atom": 0, "band_gap_eV": 3.68, "magnetic_order": "ferromagnetic", "kind_of_order_is_decided_in_this_method": false}, "notes_on_the_results": {"notes": ["With 2% less and more volume (steps of 0.02 in ln V), and the shape and atoms relaxed, in the same magnetic order, the pressure changes by +0.93 and −0.86 GPa, which is a bulk modulus of 44.7 GPa. Each 1% of volume changes a by 0.13%, b by 0.59% and c by 0.06%, and the angles too.", "The r²SCAN+U gap changes by −7 meV when squeezed and by 0 meV when stretched, so dE/d ln V is 0.17 eV and dE/dP is −3.8 meV per GPa. The two sides differ, so that slope is rough.", "The least direct gap changes by −3 meV when squeezed and by −3 meV when stretched, so its dE/d ln V is −0.01 eV and its dE/dP is 0.2 meV per GPa. The two sides differ, so that slope is rough.", "The integral of the spin density's size, which is 0.18 μB per atom, changes by −0.01% when squeezed and by +0.01% when stretched, so d ln m/d ln V is 0.00. The net moment doesn't change.", "A slope of under 1 eV in the volume is within the method's error, so even its sign is unsure.", "The remaining notes are on the crystal's structure and ground state.", "The magnetic order is undecided, since the lowest states are too close to rank with confidence."]}, "run_times": {"this_property": ["r²SCAN+U relaxation in a fixed cell, 9 runs (34 atoms, 100 k-points, spin-polarised): from 83 s (3 steps) to 8.0 min (7 steps) on 16 vCPUs, summing to 31 min.", "r²SCAN+U single point with band energies, 3 runs (34 atoms, 100 k-points, bands at 77 k-points, spin-polarised): 63 to 73 s each on 16 vCPUs (AMD EPYC), summing to 3.5 min.", "Together these used 9.3 vCPU-hours."]}}